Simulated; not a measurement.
{"property": "how strain changes a point defect's energies", "host": "rock-salt TiN", "formula": "TiN", "defect": "Au on a site of Ti", "symbol": "Au_Ti", "method": "Plane-wave PAW DFT, in a supercell of 128 sites with 6×6×6 k-points, Methfessel–Paxton smearing of 0.2 eV and the defect's own symmetry, at 0 K and without vibrations, dispersion or spin–orbit coupling. It started on that site and was rattled and relaxed, and no other site was searched. PBEsol relaxed the atoms to 0.005 eV/Å without strain, and to 0.01 at each strain of the series. r²SCAN and RPBE each moved the atoms again, without strain. Each method has its own lattice and elastic constants, and its cutoff's middle is 510 eV in PBEsol, 570 eV in r²SCAN and 510 eV in RPBE. Each relaxed cell was searched for lower electronic states of that symmetry. A strained one starts from the unstrained structure and magnetic order, so another form may come lower under strain. Dipoles come from the stress less the perfect supercell's, averaged over the defect's own symmetry.", "known_error": "On about 4×4×4 k-points the main method (PBEsol, or RPBE in Fe, Co and Ni) missed 63 measured volumes of solutes and vacancies in elemental metals by just over 25% of their mean size on average, with every clear sign right, which narrowly fails a mark that was set beforehand. It was worst in iron and for both vacancies that were checked, whose contractions came out about twice the measured ones. No compound was checked. The series' departures from straight lines depend on the k-mesh, and are unsure.", "definitions": "Strain and stress are positive in tension. The conventional cell's a lies along x and its b in the plane of x and y, and tensors are listed as xx, yy, zz, yz, xz and xy. The elastic dipole is minus the formation energy's slope in the strain, with the atoms' chemical potentials fixed. The relaxation volume is that energy's slope in the pressure, where 1 Å³ is 6.24 meV/GPa. It's the crystal's change of volume at a fixed number of sites. An atom's listed neighbours are only its nearest, and may leave out bonds that are over about a tenth longer. Under biaxial strain the crystal is a film on the named plane with a free face, and under uniaxial stress a bar along the named direction with free sides, both by linear elasticity. Slopes are for the printed orientation under each equivalent plane or direction. The series takes at each sign the one that lowers the energy most, as if the defect could turn.", "notes": [], "host_crystal": {"space_group": "Fm-3m", "a_b_c_Å": {"PBEsol": [4.204, 4.204, 4.204], "r²SCAN": [4.232, 4.232, 4.232], "RPBE": [4.274, 4.274, 4.274]}, "volume_per_atom_Å3": {"PBEsol": 9.29, "r²SCAN": 9.47, "RPBE": 9.76}, "bulk_modulus_GPa": {"PBEsol": 301, "r²SCAN": 296, "RPBE": 262}, "elastic_constants_in_PBEsol_GPa": {"C11": 644, "C12": 129, "C44": 173}}, "structure_in_PBEsol": {"point_group_within_0.04_Å": "4mm", "in_words": "One Au has 1 N at 2.11 Å and 4 N at 2.29 Å, and lies 0.22 Å from a site of Ti, which in the perfect crystal has 6 neighbours at a mean 2.10 Å.", "nearest_atoms_Å": ["Au 0.00 0.00 0.00", "N 0.00 2.11 0.00", "N 2.27 -0.26 0.00", "N 0.00 -0.26 -2.27", "N 0.00 -0.26 2.27", "N -2.27 -0.26 0.00"]}, "Bader_charges_and_volumes_in_PBEsol": "Au +0.32 e and 14.6 Å³; the perfect host's N -1.73 e and 10.8 Å³; the perfect host's Ti +1.73 e and 7.8 Å³", "elastic_dipole_eV": {"PBEsol": [13.9, 14.8, 13.9, 0.0, 0.0, 0.0], "r²SCAN": [14.3, 14.7, 14.3, 0.0, 0.0, 0.0], "RPBE": [13.6, 14.1, 13.6, 0.0, 0.0, 0.0]}, "relaxation_volume_Å3": {"PBEsol": 7.6, "r²SCAN": 7.8, "RPBE": 8.4}, "slopes_of_the_formation_energy": {"meV_per_%_of_biaxial_strain": {"(0 0 1), (1 0 0)": {"PBEsol": -232, "r²SCAN": -228, "RPBE": -215}, "(0 1 0)": {"PBEsol": -219, "r²SCAN": -220, "RPBE": -208}}, "meV_per_%_of_strain_under_uniaxial_stress": {"[1 0 0], [0 0 1]": {"PBEsol": -91, "r²SCAN": -90, "RPBE": -85}, "[0 1 0]": {"PBEsol": -102, "r²SCAN": -96, "RPBE": -90}}}, "agreement_of_the_methods": "Each of the defect's volumes and slopes has 3 methods. Of the 5 that aren't close to zero, they agree on every sign, and their range is a median 7% of the largest size.", "series_in_PBEsol": {"hydrostatic_pressure": {"volume_change_%": [-1.5, 0.0, 1.5], "pressure_GPa": [4.67, 0.0, -4.36], "defect": {"change_in_formation_energy_meV": [216, 0, -211], "mean_distance_from_Au_to_its_5_nearest_N_Å": [2.241, 2.253, 2.264]}}, "biaxial_strain_on_(0 0 1)_unless_another_is_named": {"strain_%": [-2.0, -1.0, 0.0, 1.0, 2.0], "stress_GPa": [-16.43, -7.69, 0.0, 6.76, 12.67], "volume_change_per_unit_strain": 1.6, "defect": {"plane": ["(0 1 0)", "(0 1 0)", null, "(0 0 1)", "(0 0 1)"], "change_in_formation_energy_meV": [400, 210, 0, -240, -499], "mean_distance_from_Au_to_its_5_nearest_N_Å": [2.205, 2.228, 2.253, 2.259, 2.268]}}, "uniaxial_stress_along_[1 0 0]_unless_another_is_named": {"strain_%": [-1.0, 0.0, 1.0], "stress_GPa": [-6.35, 0.0, 5.67], "volume_change_per_unit_strain": 0.67, "defect": {"direction": ["[1 0 0]", null, "[0 1 0]"], "change_in_formation_energy_meV": [84, 0, -110], "mean_distance_from_Au_to_its_5_nearest_N_Å": [2.243, 2.253, 2.248]}}}, "run_times": ["PBEsol relaxation, in the DFT code (128 atoms): 96 s on 32 vCPUs (AMD EPYC 9755).", "PBEsol relaxation and search for lower states of the perfect supercell, in the DFT code (128 atoms): 64 s on 32 vCPUs (AMD EPYC).", "PBEsol relaxation and search for lower states, in the DFT code (128 atoms): 973 s on 32 vCPUs (Intel Xeon).", "PBEsol relaxations and searches for lower states under strain of the perfect supercell, in the DFT code, 5 runs (128 atoms): 137 to 875 s each on 32 vCPUs (AMD EPYC, Intel Xeon).", "PBEsol relaxations and searches for lower states under strain, in the DFT code, 3 runs (128 atoms): 1,465 to 4,320 s each on 32 vCPUs (AMD EPYC, AMD EPYC 9755, Intel Xeon).", "r²SCAN relaxation and search for lower states of the perfect supercell, in the DFT code (128 atoms): 95 s on 32 vCPUs (AMD EPYC).", "r²SCAN relaxation and search for lower states, in the DFT code (128 atoms): 1,323 s on 32 vCPUs (AMD EPYC).", "RPBE relaxation and search for lower states of the perfect supercell, in the DFT code (128 atoms): 60 s on 32 vCPUs (AMD EPYC).", "RPBE relaxation and search for lower states, in the DFT code (128 atoms): 951 s on 32 vCPUs (Intel Xeon)."]}